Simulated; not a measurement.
{"step": "MoCp(NH)* → Mo(Cp)* + NH*", "abbreviations": {"Cp": "cyclopentadienyl, C5H5"}, "face": "β-Mo₂N(001)", "about": "Part of a network of reactions for the thermal atomic layer deposition of Mo2N on itself. The slab was cut from the crystal at rev-vdW-DF2's lattice (a = 4.244, c = 7.987 Å), and is 10.3 Å thick, with its lowest 67% of atoms held and Mo and N outermost. In rev-vdW-DF2 it had the lowest surface energy of 12 endings with the film's own formula, of 8 low-index faces that aren't polar, each in its smallest cell. In rev-vdW-DF2's tests of this slab with Cl, CO and an adatom, a finer k-mesh than the energies' moved an energy of adsorption by up to 0.03 eV (1.3%), a wider cell (where the site was the same) by 0.01 eV (0.4%), and more held layers by 0.01 eV (0.6%), where the percentages are of those energies' mean size. In rev-vdW-DF2 3.5% of the bulk crystal's phonon modes are imaginary, down to 125i cm⁻¹, so it may distort, though this slab didn't. By that functional's static energies this ending would take up more N wherever the film is stable, so a lone fragment here binds to a face that would probably be partly covered. Vibrations are taken on a rigid slab, so by the reduced mass the stretch of a bond to one of its N, other than H's, can be a quarter or more too low. The film is taken to be this form of the crystal, though it may grow in another, or be amorphous.", "method": "Plane-wave PAW DFT in our DFT code. rev-vdW-DF2 made the structures and vibrations, from starts that learned potentials proposed, and r²SCAN+rVV10, optB88-vdW and RPBE are single points on those structures. optB88-vdW is close kin to rev-vdW-DF2, so their agreement shows little, and RPBE has no dispersion, so it binds large fragments too weakly. A star marks what is adsorbed. Each fragment is alone in its cell on a clean face, where a film that grows is crowded and rough. Energies are electronic, with no zero-point energy unless they say so. The slab is Mo72N36, with its lowest 72 atoms held, in a cell of 1.08 nm² by 27.5 Å, with a dipole correction. Its k-mesh is 2×2 shifted for structures and 3×3 shifted for energies, which are extrapolated from a Gaussian smearing of 0.2 eV. Each energy had a search for lower electronic states. rev-vdW-DF2's also tested for a magnet, and the other methods have spin only where it found one. Wavenumbers are with the slab held still, so by the reduced mass the stretch of a bond to one of its atoms is too low, by up to about half where that atom is much the lighter. Reactants and products are each at their lowest found, and apart, from runs that aren't among those timed here. Atoms count as bonded within 1.22 times the sum of their covalent radii plus 0.1 Å, and hollows of different stacking aren't told apart.", "search": "The learned potential PET-MAD began 18 scans and 40 guesses with the bonds half made, and refined the lowest, which it also tried at 24 other places. Another learned potential climbed from 32 copies of the lowest tops. DFT tried 3 of the lowest paths, and a lower one may exist. Moves between sites and conformers are taken to be faster than the step. One calculator jumped between all these structures, which is the likely cause of any warning on its trajectory's energy.", "known_errors": ["Against 15 barriers of small molecules on Ru, Rh, Ir and NiAl, derived from measurements (three are those of functionals that match molecular beams, one of them RPBE), the mean absolute error was 0.41 eV (46% of the mean size) in rev-vdW-DF2, 0.50 (55%) in r²SCAN+rVV10, 0.35 (39%) in optB88-vdW and 0.16 (18%) in RPBE. On average rev-vdW-DF2 put the 7 from the gas 0.56 eV (77%) too low, the 5 splittings on the surface 0.29 eV (31%) too low and the 3 recombinations 0.28 eV (22%) too high. In rev-vdW-DF2, 29 differences between them of over 0.2 eV (0.87 on average) were 58% off, and 86% had the right sign. So rev-vdW-DF2 missed our pass mark (0.2 eV and 25%, with differences under 50% off and 85% right in sign). RPBE met it. Trends between faces are barely tested. No measured case had a halogen, a precursor or a large ligand, or was on Mo or a silicide.", "In all 26 whole reactions that were checked against tabulated enthalpies (of metal halides, carbonyls and RuO₄), all four methods put the way from the gaseous precursor to the film too far uphill, by a mean 1.6 to 1.9 eV a molecule (47% to 57% of the mean size). Their spread doesn't show this error, and how it's shared among the steps is unknown.", "A random 162 steps were searched again on PET-MAD alone, about three times as hard and from another seed. In rev-vdW-DF2 its top was over 0.1 eV lower (about 14% of a typical barrier) in 24, and that much higher in 11. Only 10 of the lower ones were converged saddles that lead to the products, and those were at most 0.5 eV lower.", "As a test of the program alone, VASP made r²SCAN+rVV10 single points on the same structures for 1099 steps of smaller fragments without spin. Its barriers differed from our DFT code's by a mean 0.004 eV (0.6% of their mean size), and by at most 0.03."], "outcome": "The top is a saddle that was converged on DFT's forces, with a negative curvature along its mode. DFT relaxations from its two sides gave the structures before and after it. Those could stop at 0.05 eV/Å, so either may be a shelf and no true minimum.", "top_above_the_reactants_eV": {"rev-vdW-DF2": 1.06, "r²SCAN+rVV10": 1.17, "optB88-vdW": 1.05, "RPBE": 1.04, "range": "0.13 eV, 12% of their mean size (0.12 eV without RPBE)"}, "reaction_energy_eV": {"rev-vdW-DF2": 0.54, "r²SCAN+rVV10": 0.65, "optB88-vdW": 0.53, "RPBE": 0.47, "range": "0.18 eV, 33% of their mean size (0.12 eV without RPBE)", "signs": "agree"}, "rates": {"about": "By transition-state theory, at kT/h over the highest in free energy of the top and the two sides, with no tunnelling, diffusion or count of equivalent paths. Where two fragments meet, a constant is per site, and is to be multiplied by both coverages. The adsorbate's atoms vibrate harmonically on a rigid slab, with imaginary modes and those under 50 cm⁻¹ raised to that, which understates the entropy of what is loosely bound.", "°C": [200, 300, 400], "forward": {"rev-vdW-DF2_zero_point_change_to_the_top_eV": -0.06, "rev-vdW-DF2_prefactor_over_the_top_at_300_°C_per_s": "1.7e+13", "log10_rate_constant_per_s": {"rev-vdW-DF2": [2.5, 4.4, 5.8], "r²SCAN+rVV10": [1.4, 3.5, 5.0], "optB88-vdW": [2.6, 4.5, 5.9], "RPBE": [2.7, 4.6, 5.9], "range": [1.3, 1.1, 0.9], "range_without_RPBE": [1.2, 1.0, 0.9]}}, "backward": {"rev-vdW-DF2_zero_point_change_to_the_top_eV": -0.03, "rev-vdW-DF2_prefactor_over_the_top_at_300_°C_per_s": "5.9e+12", "log10_rate_constant_per_s": {"rev-vdW-DF2": [7.6, 8.5, 9.2], "r²SCAN+rVV10": [7.6, 8.5, 9.2], "optB88-vdW": [7.5, 8.4, 9.1], "RPBE": [7.0, 8.0, 8.7], "range": [0.6, 0.5, 0.5], "range_without_RPBE": [0.1, 0.1, 0.1]}}}, "in_rev-vdW-DF2": {"apart": {"MoCp(NH)*": "Mo to 4 Mo and 1 N; N to 2 Mo", "Mo(Cp)*": "Mo to 4 Mo and 1 N", "NH*": "N to 4 Mo"}, "along_the_path": {"before": {"eV_against_the_top_on_the_structures_mesh": -1.05, "parting_Mo1–N12_Å": 2.06, "bonded": "Mo to 4 Mo and 1 N; N to 2 Mo"}, "top": {"eV_against_the_top_on_the_structures_mesh": 0.0, "parting_Mo1–N12_Å": 2.83, "bonded": "Mo to 4 Mo and 1 N; N to 3 Mo"}, "after": {"eV_against_the_top_on_the_structures_mesh": -0.32, "parting_Mo1–N12_Å": 3.58, "bonded": "Mo to 4 Mo and 1 N; N to 4 Mo"}}, "at_the_top": {"bonds_to_the_slab_Å": {"Mo1–N(s)": [1.97], "Mo1–Mo(s)": [2.67, 2.72, 3.02, 3.04], "N12–Mo(s)": [2.08, 2.15, 2.57]}, "own_bonds_Å": {"Mo1–C2": 2.33, "Mo1–C4": 2.32, "C2–C4": 1.43, "Mo1–C6": 2.34, "C4–C6": 1.43, "Mo1–C8": 2.35, "C6–C8": 1.43, "Mo1–C10": 2.35, "C2–C10": 1.43, "C8–C10": 1.43}, "bader_charge_e": -0.57, "bader_charges_e": {"Mo1": 0.75, "C2": -0.15, "C4": -0.15, "C6": -0.14, "C8": -0.12, "C10": -0.13, "N12": -1.27}, "work_function_eV": {"clean": 4.15, "with_it": 3.7}, "d_band_centre_of_the_bonded_atoms_when_clean_eV": -0.31, "largest_move_of_a_slab_atom_Å": 0.36, "wavenumbers_cm-1": "276i 20 38 47 133 142 192 328 335 344 363 486 564 578 580 699 765 773 784 813 816 850 861 989 994 1044 1048 1102 1242 1342 1350 1404 1407 3133 3136 3146 3153 3159 3350", "structure_Å": "Mo1 0.00 0.00 1.58; C2 -0.32 -0.75 3.76; H3 -1.18 -1.36 4.02; C4 -0.25 0.68 3.79; H5 -1.06 1.35 4.06; C6 1.05 1.07 3.37; H7 1.43 2.09 3.30; C8 1.80 -0.12 3.09; H9 2.83 -0.15 2.75; C10 0.96 -1.24 3.33; H11 1.23 -2.28 3.20; N12 -2.76 0.17 0.99; H13 -2.96 0.18 2.00; Mo(s) 1.22 -1.47 -0.28; Mo(s) -1.84 1.50 -0.32; N(s) -0.32 0.04 -0.36; Mo(s) 1.29 1.60 -0.21; Mo(s) -1.97 -1.44 -0.20; Mo(s) -4.62 1.43 -0.24"}}, "run_times": ["a search for a fragment's poses with the learned potential PET-MAD (121 atoms): 1,044 s on 16 vCPUs (AMD EPYC).", "a search for a step's saddles with the learned potential PET-MAD (121 atoms): 926 s on 16 vCPUs (AMD EPYC).", "rev-vdW-DF2 search for a saddle and its ends in our DFT code, with the learned potential PET-MAD choosing the steps, 2 runs (121 atoms): 1,001 to 2,418 s each on 16 vCPUs (AMD EPYC, Intel Xeon).", "rev-vdW-DF2 relaxation of a slab in our DFT code (108 atoms): 56 s on 16 vCPUs (AMD EPYC).", "rev-vdW-DF2 single point on a slab in our DFT code, with a search for lower electronic states, 3 runs (108 to 121 atoms): 31 to 1,487 s each on 16 vCPUs (AMD EPYC, Intel Xeon).", "r²SCAN+rVV10 single point on a slab in our DFT code, with a search for lower electronic states, 2 runs (108 to 121 atoms): 227 to 475 s each on 16 vCPUs (AMD EPYC, Intel Xeon).", "optB88-vdW single point on a slab in our DFT code, with a search for lower electronic states, 2 runs (108 to 121 atoms): 79 to 95 s each on 16 vCPUs (AMD EPYC, Intel Xeon).", "RPBE single point on a slab in our DFT code, with a search for lower electronic states, 2 runs (108 to 121 atoms): 122 to 219 s each on 16 vCPUs (Intel Xeon).", "searches for saddles and their ends with a learned potential, and not DFT (121 atoms): 31 s on one shared H100.", "rev-vdW-DF2 force constants of an adsorbate by finite differences in our DFT code, 3 runs (121 atoms): 527 to 1,118 s each on 16 vCPUs (AMD EPYC, Intel Xeon)."]}